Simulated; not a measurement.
{"formula": "Zr5GaBi3", "space_group": "P6_3/mcm", "property": "relaxed structure and formation energy", "method": {"name": "r²SCAN", "program": "dft", "known_error": "On compounds other than oxides and halides in our tests, it missed measured formation enthalpies by 0.06 eV per atom and volumes by 1.6% on average. Its competing phases and elements may have used any of our builds. Put on one zero, their energies agreed within 0.13 meV per atom in nine of ten, but about one magnetic run in fifty ended in another state."}, "notes": ["A learned potential took the relaxation's first steps, and DFT finished it. No distortion of lower symmetry was looked for, except any that an order of spins or orbitals brings, so the crystal may be unstable against one.", "The values with spin–orbit coupling rest on a further run, with no atom moved. All the others leave it out. In our tests on four compounds of Pb, formation energies lay 0.12 eV per atom below measured enthalpies on average without the coupling, and 0.03 below with it.", "The hull is built from a list of measured and predicted phases of these elements, in the same method. Most of those were relaxed by a learned potential and then loosely by DFT, which in a few left the potential's cell as it was.", "In our tests the cohesive energies of 22 transition metals missed by 0.4 eV per atom on average, and a compound carries its elements' errors in proportion.", "Without spin–orbit coupling, which lowers free atoms of Tl, Pb, Bi and Po, the cohesive energy is too high.", "The states at the Fermi level are averaged over about 0.1 eV.", "A label such as Zr1 counts that element's sites, in the structure's order.", "The formation energy is relative to ω-Zr (lower in r²SCAN than its usual form), α-Ga and rhombohedral Bi.", "Our list of phases has no other structure of this formula, so none was compared."], "values": {"formation_energy_eV_per_atom": -0.586, "energy_above_hull_meV_per_atom": 0, "cohesive_energy_eV_per_atom": 4.82, "band_gap_eV": 0.0, "states_at_fermi_level_per_eV_per_atom": 0.4, "unenhanced_sommerfeld_coefficient_mJ_per_K2_per_mol_of_atoms": 0.95, "density_g_per_cm3": 9.55, "volume_Å3_per_atom": 22.28, "magnetic_order": "none", "formation_energy_with_spin_orbit_eV_per_atom": -0.553, "band_gap_with_spin_orbit_eV": 0.0, "states_at_fermi_level_with_spin_orbit_per_eV_per_atom": 0.32, "dimensions_of_bonding": 3, "is_polar": false, "nearest_neighbours_Å": {"Zr–Ga": 2.76, "Zr–Zr": 2.97, "Zr–Bi": 3.04}, "neighbours": {"Zr1": "8 Zr (2 at 2.97 and 6 at 3.62 Å) and 6 Bi at 3.11 Å", "Zr2": "2 Ga at 2.76 Å (65° apart), 5 Bi (2 at 3.04, 1 at 3.07 and 2 at 3.17 Å) and 8 Zr (4 at 3.62 and 4 at 3.77 Å)", "Ga": "6 Zr at 2.76 Å and 2 Ga at 2.97 Å", "Bi": "9 Zr at 3.04 to 3.17 Å and 2 Bi at 3.55 Å"}, "shortest_distances_of_other_pairs_Å": {"Ga–Bi": 3.75}, "lowest_mixture_of_other_formulas": [{"formula": "Zr5Ga2Bi2", "space_group": "Cmce", "share_of_atoms": 0.5, "formation_energy_eV_per_atom": -0.615, "structure_is_from": "Alexandria"}, {"formula": "Zr10Bi7", "space_group": "P-31m", "share_of_atoms": 0.315, "formation_energy_eV_per_atom": -0.463, "structure_is_by_analogy": true}, {"formula": "ZrBi", "space_group": "Cmcm", "share_of_atoms": 0.185, "formation_energy_eV_per_atom": -0.477, "structure_is_from": "the Materials Project"}], "energy_above_that_mixture_meV_per_atom": -44}, "structure": {"cell": {"a": 8.836, "c": 5.932}, "sites": [["Zr", "4d", "1/3", "2/3", 0], ["Zr", "6g", 0.2628, 0, 0.25], ["Ga", "2b", 0, 0, 0], ["Bi", "6g", 0.6102, 0, 0.25]], "relaxed_in": "r²SCAN", "before_relaxation": {"source": "a guess, made by putting other elements into another crystal's structure, and relaxing or resizing it with learned potentials", "space_group": "P6_3/mcm", "cell": {"a": 8.867, "c": 5.94}, "sites": [["Zr", "4d", "1/3", "2/3", 0], ["Zr", "6g", 0.2623, 0, 0.25], ["Ga", "2b", 0, 0, 0], ["Bi", "6g", 0.6101, 0, 0.25]]}}, "notes_on_the_results": {"notes": ["The relaxed crystal is itself among the listed phases, one built by analogy with a form of Zr₅AlSb₃.", "No lower state came from starting with parallel spins."]}, "run_times": {"relaxation_and_ground_state": ["The learned potential PET-MAD, first guess at the structure, which DFT may not use (18 atoms): 9 s on 4 vCPUs (AMD EPYC).", "r²SCAN single point, 4 runs (18 atoms): from 12 s (96 k-points, light settings) to 20 s (96 k-points, spin-polarised, light settings) on 4 vCPUs (AMD EPYC), summing to 67 s.", "r²SCAN single point (18 atoms, 324 k-points): 10 s on 16 vCPUs (AMD EPYC).", "r²SCAN relaxation (18 atoms, 175 k-points, 5 steps): 8 s on 16 vCPUs (AMD EPYC).", "r²SCAN single point with band energies (18 atoms, 175 k-points, bands at 78 k-points): 16 s on 16 vCPUs (AMD EPYC).", "r²SCAN single point with density of states (18 atoms, 80 k-points, 640-point k-mesh for the density of states): 8 s on 16 vCPUs (AMD EPYC).", "r²SCAN+SOC single point with density of states (18 atoms, 80 k-points, 640-point k-mesh for the density of states): 49 s on 16 vCPUs (AMD EPYC).", "Together these used 29 vCPU-minutes."]}}